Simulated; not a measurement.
{"formula": "HfCu2Zn3", "space_group": "P6_3/mmc", "property": "electric field gradients and quadrupole couplings", "method": {"name": "r²SCAN", "program": "dft", "known_error": "In our tests on 74 crystals, 83 quadrupole couplings of various elements lay typically 10% from the measured ones, and within 25% four times in five, though small ones can be far off."}, "notes": ["The gradients are for atoms at rest. Vzz is the tensor's principal value of largest size. A coupling is the size of eQVzz/h, for the isotope's tabulated quadrupole moment Q (Stone, IAEA, INDC(NDS)-0833, 2021). A site's number counts its element's sites in the structure's order.", "Spin–orbit coupling is left out, which can move the gradients at and beside Hf. In our tests it moved some heavy elements' by next to nothing, and Bi's in Bi₂Se₃ by over half."], "caution": "Some of these results are doubtful; see the notes after them.", "values": {"sites": {"Hf": {"Vzz_1e21_V_per_m2": -12.1, "asymmetry": 0.0, "isotope": "177Hf", "quadrupole_coupling_size_MHz": 984, "highest_NQR_line_MHz": 211}, "Cu": {"Vzz_1e21_V_per_m2": -0.49, "asymmetry": 0.0, "Vzz_axis": "along c (along its bonds to Cu and Zn)", "isotope": "63Cu", "quadrupole_coupling_size_MHz": 2.59, "highest_NQR_line_MHz": 1.3}, "Zn1": {"Vzz_1e21_V_per_m2": -4.51, "asymmetry": 0.0, "isotope": "67Zn", "quadrupole_coupling_size_MHz": 13.3, "highest_NQR_line_MHz": 3.99}, "Zn2": {"Vzz_1e21_V_per_m2": 4.21, "asymmetry": 0.0, "isotope": "67Zn", "quadrupole_coupling_size_MHz": 12.4, "highest_NQR_line_MHz": 3.73}}}, "structure": {"cell": {"a": 4.155, "c": 11.578}, "sites": [["Hf", "2b", 0, 0, 0.25], ["Cu", "4f", "1/3", "2/3", 0.1378], ["Zn", "2a", 0, 0, 0], ["Zn", "4f", "1/3", "2/3", 0.5912]], "relaxed_in": "r²SCAN", "starting_structure": "a calculated one from the Alexandria database"}, "ground_state": {"method": "r²SCAN", "program": "dft", "energy_above_hull_meV_per_atom": 44, "magnetic_order": "none"}, "notes_on_the_results": {"notes": ["At Cu, a coarser mesh of k-points changes the gradient by 14%.", "By Löwdin's projections, Cu's d orbitals hold 9.73 electrons, and dxy + dx²−y² − (dxz + dyz)/2 − dz² is −0.02, with z along the axis of Vzz. These counts move charge from anions to cations, so they compare only between sites with like neighbours, and to about 0.03 electron. A positive imbalance makes Vzz more positive, but uneven p orbitals, which aren't counted, often outweigh it.", "At Hf, Zn1 and Zn2, a coarser mesh of k-points may change the gradient by up to a quarter, or by 0.04 × 10²¹ V/m² where it is small."]}, "run_times": {"this_property": ["r²SCAN single point with electric field gradients (12 atoms, 1,350 k-points): 18 s on 16 vCPUs (AMD EPYC).", "r²SCAN single point with electric field gradients (12 atoms, 720 k-points): 50 s on 4 vCPUs (Intel Xeon).", "r²SCAN single point (12 atoms, 720 k-points): 65 s on 4 vCPUs (Intel Xeon).", "Together these used 12 vCPU-minutes."]}}